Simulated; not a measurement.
{"formula": "AgGa3As2Se2", "space_group": "P-4m2", "property": "point defect", "of": {"defect": "N on Se's site"}, "method": {"name": "r²SCAN supercell at one k-point, searched from several starting structures in PBEsol, corrected for its size, and set against HSE06's band edges", "program": "VASP 6.6.1, with our DFT code for the band edges and the permittivity, and pydefect 0.10.1 for the correction", "known_error": "Twenty-four acceptors' levels were 0.26 eV from measured ones on average, and mostly too deep; formation energies were 0.5 eV off for Schottky and Frenkel pairs, nearly all in halides, and a like calculation of neutral oxygen vacancies was 0.8 eV off."}, "notes": ["N₂ is taken as no richer than at 1000 K and 1 bar, and all else is at 0 K.", "The remaining notes are on the crystal's structure and ground state.", "r²SCAN puts Cu's and Ag's filled d levels too high, so such a compound's gap is typically 0.6 to 1.1 eV too narrow, and can close."], "caution": "Some of these results are doubtful; see the notes after them.", "values": {"host_band_gap_eV": 0.94, "stable_charges": [0, -1], "transition_levels": [{"charges": "0/-1", "above_valence_band_eV": 0.17, "below_conduction_band_eV": 0.77, "kind": "probably a shallow acceptor"}], "formation_energy_with_fermi_level_at_valence_band_top_eV": {"0": 2.96, "-1": 3.13}, "formation_energy_with_fermi_level_in_mid_gap_eV": 2.65, "growth_for_these_energies": {"favours_the_defect": "most", "chemical_potentials_from_elements_at_0_K_eV": {"N": -1.03, "Se": -0.78}, "in_equilibrium_with": ["the phases into which the crystal would decompose, in its place", "elemental Ag", "N₂ gas at 1000 K and 1 bar", "solid GaAs from the Materials Project", "solid GaSe from the Materials Project"]}, "unpaired_electrons": {"0": 1, "-1": 0}}, "structure": {"cell": {"a": 3.992, "c": 11.979}, "sites": [["Ag", "1a", 0, 0, 0], ["Ga", "1d", 0, 0, 0.5], ["Ga", "2f", 0.5, 0.5, 0.2637], ["As", "2g", 0, 0.5, 0.3815], ["Se", "2g", 0, 0.5, 0.855]], "relaxed_in": "r²SCAN", "starting_structure": "a calculated one, made by putting other elements into a structure from the Materials Project or the Crystallography Open Database and relaxing it with the learned potential PET-OMat"}, "ground_state": {"method": "r²SCAN", "program": "our DFT code", "energy_above_hull_meV_per_atom": 16, "magnetic_order": "none"}, "notes_on_the_results": {"notes": ["Charges from +1 to −1 were calculated, in a supercell of 64 atoms whose images lie 11.3 Å apart. There, at one mean-value k-point, away from Γ, VASP relaxed seven defect structures with PBEsol, and then, with r²SCAN, the best at each charge that the defect held. A relaxation stops, often at its first step in the second functional, once it is predicted to gain under 4 meV more in the first or 8 meV in the second, and that gain is counted. One that runs out of steps may have up to 50 meV left. The size correction (after Kumagai and Oba) uses a static permittivity of 10.4 to 11.9 by axis, from our DFT code's perturbation theory with r²SCAN. That functional gives this crystal a direct gap of only 0.45 eV, so the permittivity is a rough one, from a coarse k-mesh that avoids the points of high symmetry.", "Aligned by the mean electrostatic potential, HSE06's valence-band top lies 0.28 eV below r²SCAN's, and its conduction-band bottom 0.24 eV above r²SCAN's, whose gap is 0.43 eV with the supercell's settings. Unless it is said below, a deep level stays put while those edges move, so its depth changes by that edge's shift.", "At a charge of 0 the hole has a wide orbital made of the band's own states, so that hole's energy is counted from the valence-band top, and moves with it from r²SCAN to HSE06.", "At a charge of −1, it has 2 Ga at 1.90 Å and 2 Ag at 2.26 Å, where Se had 2 Ga at 2.45 Å and 2 Ag at 2.65 Å, and lies 0.3 Å off the site. At a charge of 0, with one unpaired electron, it has 2 Ga at 1.93 Å and 2 Ag at 2.24 Å, where Se had 2 Ga at 2.45 Å and 2 Ag at 2.65 Å, and lies 0.3 Å off the site.", "These energies put the crystal 16 meV per atom above its competing phases of other formulas, which is within the functional's error, so it is taken as level with them, which narrows the chemical potentials' range or fixes them.", "The following capture's numbers are only for information, and aren't settled, since a carrier has a wide orbital, which so small a cell confines. At a charge of 0 the defect can capture an electron from the conduction-band bottom, which frees 0.77 eV. The atoms then move, by 1.4 amu^½ Å in mass-weighted distance, and give 0.07 eV to phonons, so the emission peaks at 0.70 eV. Of that relaxation, 0.03 eV is the correction for the cell's size, mostly for the ions' polarisation beyond it. The motion and its forces are only those within the cell. They relax too little within the cell for the phonons' energy to be told from noise, but by a classical estimate the band is 0.15 eV wide at half its height at 300 K. As it came, that energy is 41 meV, for a Huang–Rhys factor of 1.8, which is only for information. The two states' parabolas cross 1.7 eV up, which is the classical barrier to capture without light. Any error in HSE06's gap passes into these energies.", "With the Fermi level at the valence-band top, the formation energy is 3.20 eV at a charge of +1. By these runs that charge is never stable, and in a larger cell the defect may not keep it.", "The level (0/−1) is probably shallow, since nearly all of its depth is the correction for the cell's size. Only the nearest neighbours are listed, so longer bonds may be left out."]}, "run_times": {"this_property": ["Our DFT code, r²SCAN single point (8 atoms, 50 k-points): 8 s on 4 vCPUs (AMD EPYC).", "Our DFT code, HSE06 single point with band energies (8 atoms, 147 k-points, bands at 1 k-point): 65 s on 16 vCPUs (AMD EPYC).", "Our DFT code, HSE06 single point (8 atoms, 147 k-points): 44 s on 16 vCPUs (AMD EPYC).", "Our DFT code, r²SCAN single point with band energies (8 atoms, 150 k-points, bands at 4 k-points): 10 s on 4 vCPUs (AMD EPYC).", "Our DFT code, r²SCAN DFPT permittivity and Born charges with their ground state (8 atoms, 50 k-points): 4.7 min on 4 vCPUs (AMD EPYC).", "Our DFT code, r²SCAN DFPT Γ-point phonons with their ground state (8 atoms, 50 k-points): 18 min on 4 vCPUs (AMD EPYC).", "pydefect, finite-size charge corrections, 9 runs: 2 to 3 s each on 4 vCPUs, summing to 23 s.", "Its runs, timed or not, include those on the perfect crystal, and any on an element, but not those behind its hull of competing phases."]}}